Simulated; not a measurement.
{"formula": "LiLaTiO4", "space_group": "P4/nmm", "property": "band gap", "method": {"name": "HSE06, without phonons or spin–orbit coupling, but for the values that name the coupling", "program": "dft"}, "notes": ["HSE06's band edges were sought on its k-mesh, at points where the ground state's bands lie at or near their edges, and where its own levels pointed to a narrower gap. So a place that symmetry doesn't fix is usually taken from those bands, and is only rough.", "Coordinates of k are in the reciprocal axes of the conventional cell."], "values": {"band_gap_eV": 4.03, "gap_type": "indirect", "valence_top_at": "near k = (0.16, 0, 0)", "conduction_bottom_at": "Γ", "least_direct_gap_eV": 4.14, "least_direct_gap_at": "Γ", "band_gap_with_spin_orbit_eV": 4.03}, "structure": {"origin_choice": 2, "cell": {"a": 3.746, "c": 12.233}, "sites": [["Li", "2a", 0.75, 0.25, 0], ["La", "2c", 0.25, 0.25, 0.3816], ["Ti", "2c", 0.25, 0.25, 0.7965], ["O", "2c", 0.25, 0.25, 0.5768], ["O", "2c", 0.25, 0.25, 0.9416], ["O", "4f", 0.75, 0.25, 0.2428]], "relaxed_in": "r²SCAN", "starting_structure": "a measured one from the Crystallography Open Database"}, "ground_state": {"method": "r²SCAN", "program": "dft", "energy_above_hull_meV_per_atom": 23, "band_gap_eV": 2.84, "magnetic_order": "none"}, "notes_on_the_results": {"notes": ["At their nearest, the two edges' k-points lie 0.26 Å⁻¹ apart.", "Spin–orbit coupling doesn't change the gap in r²SCAN on this structure, and so is taken not to change HSE06's."], "on_the_method": {"known_error": "In our tests on 35 oxides of early transition metals to which it gave over 4 eV, HSE06's gap was always wider than the measured one, mostly an edge of absorption, by 1.0 eV on average."}}, "run_times": {"this_property": ["HSE06 single point with band energies (14 atoms, 50 k-points, bands at 5 k-points): 19 s on 16 vCPUs (AMD EPYC).", "r²SCAN+SOC single point with band energies (14 atoms, 50 k-points, with a search for the band edges over many further k-points): 12 s on 16 vCPUs (AMD EPYC).", "Together these used 8.3 vCPU-minutes.", "Of these, the runs added for a study of the band edges with spin–orbit coupling (methods run: r²SCAN+SOC) used 3.2 vCPU-minutes.", "A calculation may also rest on runs that weren't added for it."]}}